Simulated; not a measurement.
{"formula": "DySe2", "space_group": "P4/nmm", "property": "band gap", "method": {"name": "HSE06, without phonons or spin–orbit coupling", "program": "our DFT code", "known_error": "In our tests HSE06 closed several narrow gaps, of up to 0.3 eV, and an optical one of 0.75 eV. A zero can also be false where the real crystal has a lower symmetry."}, "notes": ["The calculation keeps the crystal's symmetry, so it could miss a gap that needs orbitals or charges to order, or atoms to pair.", "The remaining notes are on the crystal's structure and ground state.", "A real form can lie above another if it is made at high pressure or temperature. DFT can also misrank two forms, as r²SCAN puts rutile above anatase, and hcp Co above bcc.", "Dy is calculated as trivalent, with its 4f electrons held in the core, so their moment and levels are left out. Its PAW file is pslibrary's, regenerated with an added f projector that was set by agreement with VASP."], "values": {"band_gap_eV": 0.0}, "structure": {"origin_choice": 2, "cell": {"a": 4.06, "c": 8.275}, "sites": [["Dy", "2c", 0.25, 0.25, 0.2731], ["Se", "2a", 0.75, 0.25, 0], ["Se", "2c", 0.25, 0.25, 0.6306]], "relaxed_in": "r²SCAN", "starting_structure": "a calculated one from the Materials Project"}, "ground_state": {"method": "r²SCAN", "program": "our DFT code", "energy_above_hull_meV_per_atom": 34, "band_gap_eV": 0.0, "magnetic_order_without_4f_moments": "none"}, "notes_on_the_results": {"notes": ["The remaining notes are on the crystal's structure and ground state.", "Another structure of this formula, one built by analogy with a form of PmSe₂, in space group P2_1/c, lies 18 meV per atom below the crystal."]}, "run_times": {"this_property": ["Our DFT code, HSE06 single point with band energies (6 atoms, 128 k-points, bands at 3 k-points): 66 s on 16 vCPUs (AMD EPYC)."]}}